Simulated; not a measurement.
{"formula": "La5Sn2Si", "space_group": "Pbam", "property": "magnetic ground state among collinear orders", "method": {"name": "r²SCAN", "program": "dft", "known_error": "On metals with no moment on V to Ni or in an f shell in our tests, it told rightly whether a magnet has a net moment or is an antiferromagnet in 4 of 7, gave moments to 7 of 18 that have no magnetic order, and made weak magnets' moments several times too large. Its competing phases and elements may have used any of our builds. Put on one zero, their energies agreed within 0.13 meV per atom in nine of ten, but about one magnetic run in fifty ended in another state."}, "notes": ["The moments are spins alone, and a site's is that within a sphere whose radius is about 0.4 of its atom's shortest bond.", "A label such as La1 counts that element's sites, in the structure's order.", "The values with spin–orbit coupling rest on a further run, with no atom moved and the spins started along c. All the others leave it out.", "The polarisation is averaged over about 0.1 eV.", "r²SCAN can give a metal moments that are too large, or that the real one lacks, and can choose the wrong order."], "caution": "Some of these results are doubtful; see the notes after them.", "structure": {"cell": {"a": 8.493, "b": 13.092, "c": 4.798}, "sites": [["La", "2a", 0, 0, 0], ["La", "4g", 0.146, 0.2928, 0], ["La", "4h", 0.1963, 0.5681, 0.5], ["Sn", "4h", 0.0764, 0.829, 0.5], ["Si", "2c", 0, 0.5, 0]], "relaxed_in": "r²SCAN", "starting_structure": "a calculated one from the Alexandria database"}, "values": {"magnetic_order": "ferromagnetic", "kind_of_order_is_decided_in_this_method": false, "net_moment_μB_per_formula_unit": 2.66, "magnetisation_T": 0.12, "site_moments_μB": {"La1": 0.33, "La2": 0.13, "La3": 0.21, "Sn": -0.05, "Si": -0.07}, "spin_polarisation_at_fermi_level_percent": 34, "with_spin_orbit": {"sizes_of_spin_moments_μB": {"La": {"from": 0.13, "to": 0.33}}, "net_spin_moment_μB_per_formula_unit": 2.69}, "without_it_on_the_same_k_points": {"sizes_of_spin_moments_μB": {"La": {"from": 0.13, "to": 0.33}}, "net_spin_moment_μB_per_formula_unit": 2.69}, "list_of_orders": [{"order": "parallel spins", "energy_meV_per_magnetic_atom": 0}, {"order": "spins opposed in all of the La3–La3 pairs at 5.46 Å (0.2 μB on only 2/3 of the La)", "energy_meV_per_magnetic_atom": 7.6}, {"order": "spins opposed in none of the La1–La1 pairs at 4.80 Å, none of the La3–La3 pairs at 5.46 Å, half of the La1–La3 pairs at 6.36 Å and none at 6.44 Å", "energy_meV_per_magnetic_atom": 10.1}]}, "ground_state": {"method": "r²SCAN", "program": "dft", "energy_above_hull_meV_per_atom": 19}, "notes_on_the_results": {"notes": ["By their coarse meshes of k-points, the list's energies can be several meV off.", "The crystal lies 19 meV per atom above another structure of this formula, one built by analogy with a form of La₅TcSn₂, in space group Pnma.", "The magnetic order is undecided, since the lowest states are too close to rank with confidence. One of them has opposed spins and no net moment, and the values are for another.", "This is the lowest state found from 17 collinear starts. The list's distances and energies, per magnetic atom, are from rougher runs with fewer k-points, on the structure relaxed from parallel spins. With the two compared states relaxed and with the full k-points, the best other state lies 0.2 meV per magnetic atom higher. Most of the moment lies outside the spheres of the atoms that count as magnetic, so these energies aren't couplings between those atoms' spins. The list leaves out further states, from +17.7 up. The atoms that count as magnetic here are 3/5 of the La.", "The best other state, which lay at +7.6 meV per magnetic atom in the rougher runs, has relaxed into a structure that differs from the ground state's by a strain of up to 2.2% and shifts of up to 0.03 Å. A start with parallel spins that is relaxed from there reaches no clearly lower form."]}}